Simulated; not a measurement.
{"formula": "Ca2MgCu4Ga3", "space_group": "P-4m2", "property": "optical response and colour of a metal", "method": {"name": "r²SCAN", "program": "dft", "known_error": "In our tests on 21 metals, its reflectance near 633 nm missed the measured one by 4 percentage points in the median, but by 19 to 28 in copper, TiN and AuAl₂, and in an earlier test by 38 in VN."}, "notes": ["The spectrum is that of independent particles, without local fields or spin–orbit coupling. The free electrons' damping isn't calculated, but taken as 0.1 eV. The transitions between bands are smeared by 0.1 eV, and their lifetimes, which would smooth peaks and dips, are left out.", "A reflectance is a flat surface's at normal incidence, and the colour is that of its mirror reflection in daylight. They and ε are means over polarisations. The film is free-standing and has that mean ε, and the sunlight is AM1.5G. The sphere is far smaller than the wavelength, and a value for a range is a mean over photon energy. The dip is the lowest clear local minimum from 390 to 750 nm, and its place is only rough.", "r²SCAN puts the filled d bands of Cu too high, so any transitions from them begin too low, in a true metal by some tenths of an eV.", "The lowest plasmon is taken as the first energy at which ε₁ rises through zero with an ε₂ under 2, or under 5 if that zero is sharp. The strongest peak of energy loss can lie far higher. Over 8 eV ε₁ often grazes zero, so the plasmon can be many eV wide, and another zero could have counted. Its energy hasn't been tested against measurement."], "structure": {"cell": {"a": 4.18, "c": 10.348}, "sites": [["Ca", "2g", 0, 0.5, 0.2646], ["Mg", "1a", 0, 0, 0], ["Cu", "1c", 0.5, 0.5, 0.5], ["Cu", "1d", 0, 0, 0.5], ["Cu", "2g", 0, 0.5, 0.8544], ["Ga", "1b", 0.5, 0.5, 0], ["Ga", "2g", 0, 0.5, 0.6213]], "relaxed_in": "r²SCAN", "starting_structure": "a calculated one from the Alexandria database"}, "values": {"unscreened_plasma_energy_of_free_electrons_eV": 5.56, "least_unscreened_plasma_energy_over_polarisations_eV": 4.34, "polarisation_of_plasmon_and_onset": "across c", "lowest_plasmon_eV": 12.38, "interband_onset_eV": null, "reflectance_percent": {"450 nm": 63, "550 nm": 75, "633 nm": 74, "650 nm": 76}, "permittivity_at_633_nm": {"ε1": -13, "ε2": 9.6}, "dip_in_reflectance": {"wavelength_nm": 400, "reflectance_percent": 39}, "interband_ε2": {"0.5 eV": 110, "0.75 eV": 38, "1 eV": 24, "1.25 eV": 22, "1.5 eV": 22, "2 eV": 9.4, "3 eV": 4.6, "5 eV": 4.9}, "plasmonic_quality_−ε1/ε2_at_633_nm": 1.4, "colour_CIELAB": {"L*": 89, "a*": -5, "b*": 9, "C*": 11}, "sunlight_absorbed_by_an_opaque_piece_percent": 25, "daylight_through_a_10_nm_film_percent": 37, "width_of_hyperbolic_range_eV": 0.0, "absorption_of_a_small_sphere_in_water_um2_per_um3": {"400 to 700 nm": 32, "700 to 1350 nm": 3.3}, "mean_interband_ε2_from_800_to_2500_nm": 35}, "ground_state": {"method": "r²SCAN", "program": "dft", "energy_above_hull_meV_per_atom": 62, "magnetic_order": "none"}, "notes_on_the_results": {"notes": ["The free electrons' plasma energy is 5.56 eV (6.1 across c and 4.3 along c). The plasmon is given for light polarised across c, where the crystal conducts best. With the transitions between bands, the lowest plasmon lies at 12.38 eV, where that polarisation's ε₁ rises through zero and ε₂, with the free electrons' part, is 0.65.", "Up to 8 eV, the mean ε₂ of the transitions between bands has a local peak of 7.2 at 3.7 eV. For light polarised across c, the ε₂ of the transitions between bands is already over 1 at 0.3 eV, the lowest energy that is looked at, so no onset is given. A clear window, in which it stays under 1 just above the plasmon, is looked for only where the plasmon lies under 5 eV.", "At 633 nm, by axis, ε is −10 + 11i across c and −20 + 7.7i along c. Depending on the polarisation, it reflects 68% across c and 85% along c, a contrast of 18 points by the unrounded values.", "Between 0.5 and 5 eV, a small sphere of it in water absorbs with its most prominent peak at 2.90 eV, where its cross-section for each volume is 75 μm² per μm³ and ε is −3.4 + 2.7i for the polarisation that absorbs most. By 5 eV that cross-section has risen further, to 99. The sphere's plasmon needs ε₁ near −3.5 and a small ε₂.", "From 3.16 eV to 3.66 eV, ε₁ is negative for one polarisation and positive for another. But to count as hyperbolic it has to be larger in size than ε₂ in both, and no such range is 0.05 eV wide. Within that stretch it comes nearest at 3.52 eV, where ε is −2.1 + 6.7i across c and 0.75 + 7.2i along c."]}, "run_times": {"this_property": ["r²SCAN single point with independent-particle optics (10 atoms, 384 k-points, 192-point k-mesh for the optics, 141 bands, k·p interpolation between the k-points): 65 s on 4 vCPUs (AMD EPYC)."]}}